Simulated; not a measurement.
{"formula": "C18H18O4S2", "space_group": "C2", "property": "relaxed structure and formation energy", "method": {"name": "r²SCAN+rVV10", "program": "dft", "known_error": "On molecular and organic crystals with hydrogen in our tests, none with a Hubbard U, it put 14 formation energies 0.1 eV per atom below their measured enthalpies, and made volumes 5% too small, on average. Its competing phases and elements may have used any of our builds. Put on one zero, their energies agreed within 0.13 meV per atom in nine of ten, but about one magnetic run in fifty ended in another state."}, "notes": ["The hull is built from a list of measured and predicted phases of these elements, in the same method. Most of those were relaxed by a learned potential and then loosely by DFT, which in a few left the potential's cell as it was.", "The formation energy leaves out zero-point energy, which matters with so much hydrogen.", "The cohesive energy is relative to free atoms, and not to free molecules.", "An organic compound can lie far above the hull and still keep, since its bonds change only over high barriers.", "The groups are judged by their atoms' distances, and leave out bonds to metals.", "A label such as C1 counts that element's sites, in the structure's order.", "The formation energy is relative to graphite, H₂ molecules, O₂ molecules and orthorhombic S₈.", "Our list of phases has no other structure of this formula, so none was compared.", "In a crystal of molecules, the gap in r²SCAN+rVV10 was typically 35 to 45% narrower than by G₀W₀ in our tests."], "structure": {"cell": {"a": 14.954, "b": 5.077, "c": 12.361, "beta": 121.04}, "sites": [["C", "4c", 0.0437, 0, 0.2656], ["C", "4c", 0.0586, 0.2591, 0.5274], ["C", "4c", 0.0747, 0.1845, 0.2091], ["C", "4c", 0.1171, 0.8212, 0.3498], ["C", "4c", 0.1496, 0.7259, 0.0189], ["C", "4c", 0.1776, 0.1947, 0.2355], ["C", "4c", 0.2063, 0.3886, 0.1701], ["C", "4c", 0.2195, 0.827, 0.3777], ["C", "4c", 0.2473, 0.5138, 0.6778], ["H", "4c", 0.0362, 0.9943, 0.7555], ["H", "4c", 0.0194, 0.3255, 0.1425], ["H", "4c", 0.0758, 0.2831, 0.4523], ["H", "4c", 0.0904, 0.07, 0.5738], ["H", "4c", 0.0947, 0.6753, 0.3954], ["H", "4c", 0.0838, 0.8606, 0.9763], ["H", "4c", 0.156, 0.6237, 0.9456], ["H", "4c", 0.2223, 0.8293, 0.0812], ["H", "4c", 0.227, 0.182, 0.5571], ["O", "4c", 0.1265, 0.5412, 0.0894], ["O", "4c", 0.2065, 0.908, 0.8144], ["S", "4c", 0.1173, 0.5234, 0.642]], "relaxed_in": "r²SCAN+rVV10", "before_relaxation": {"source": "a measured one from the Crystallography Open Database", "space_group": "C2", "cell": {"a": 15.077, "b": 5.391, "c": 12.495, "beta": 120.66}, "sites": [["C", "4c", 0.0461, 0, 0.2598], ["C", "4c", 0.058, 0.2784, 0.5256], ["C", "4c", 0.0778, 0.1744, 0.2049], ["C", "4c", 0.1164, 0.8363, 0.3444], ["C", "4c", 0.1542, 0.678, 0.0187], ["C", "4c", 0.1812, 0.1865, 0.2354], ["C", "4c", 0.2117, 0.3725, 0.1732], ["C", "4c", 0.2189, 0.8439, 0.3766], ["C", "4c", 0.2461, 0.5196, 0.6761], ["H", "4c", 0.0224, 0.9941, 0.7606], ["H", "4c", 0.03, 0.2849, 0.147], ["H", "4c", 0.0717, 0.2963, 0.458], ["H", "4c", 0.0879, 0.123, 0.5679], ["H", "4c", 0.0949, 0.7184, 0.3808], ["H", "4c", 0.0965, 0.7887, 0.9767], ["H", "4c", 0.167, 0.5998, 0.9589], ["H", "4c", 0.2141, 0.77, 0.077], ["H", "4c", 0.2348, 0.2305, 0.566], ["O", "4c", 0.1318, 0.4931, 0.0834], ["O", "4c", 0.2011, 0.9127, 0.8011], ["S", "4c", 0.1149, 0.5351, 0.6336]]}}, "values": {"formation_energy_eV_per_atom": -0.202, "energy_above_hull_meV_per_atom": 179, "cohesive_energy_eV_per_atom": 4.93, "band_gap_eV": 2.66, "gap_is_direct": false, "least_direct_gap_eV": 2.82, "density_g_per_cm3": 1.5, "volume_Å3_per_atom": 9.57, "magnetic_order": "none", "covalent_groups_of_non_metals_per_formula_unit": {"C18H18O4S2": 1}, "dimensions_of_bonding": 0, "is_polar": true, "nearest_neighbours_Å": {"C–H": 1.08, "C–O": 1.22, "C–C": 1.38, "C–S": 1.76}, "neighbours": {"C1, C3, C4 and C8": "1 H at 1.08 Å and 2 C at 1.38 to 1.40 Å (C–C–C 119 to 121°)", "C2": "2 H at 1.09 Å (108° apart), 1 C at 1.52 Å and 1 S at 1.82 Å (C–C–S 109°)", "C5": "3 H at 1.09 Å and 1 O at 1.44 Å", "C6": "3 C (1 at 1.40, 1 at 1.42 and 1 at 1.47 Å)", "C7": "2 O at 1.22 and 1.34 Å and 1 C at 1.47 Å", "C9": "2 C at 1.40 and 1.42 Å (118° apart) and 1 S at 1.76 Å", "H1, H2, H3, H4, H5, H6, H7, H8 and H9": "1 C at 1.08 to 1.09 Å", "O1": "2 C at 1.34 and 1.44 Å (115° apart)", "O2": "1 C at 1.22 Å", "S": "2 C at 1.76 and 1.82 Å (102° apart)"}, "lowest_mixture_of_other_formulas": [{"formula": "C", "share_of_atoms": 0.369}, {"formula": "CH4", "space_group": "I-43m", "share_of_atoms": 0.298, "formation_energy_eV_per_atom": -0.258, "structure_is_from": "the Materials Project"}, {"formula": "H2O", "space_group": "R-3", "share_of_atoms": 0.286, "formation_energy_eV_per_atom": -1.067, "structure_is_from": "the Materials Project"}, {"formula": "S", "share_of_atoms": 0.048}], "energy_above_that_mixture_meV_per_atom": 179}, "measured": ["Measured at an unlisted temperature: a = 15.077 Å, b = 5.391 Å, c = 12.495 Å and β = 120.66° (Hu et al., Acta Crystallographica E, 2010; COD 2226554). The relaxed volume is 8.0% smaller. In the measured cell, the relaxed fractional coordinates put every atom but H within 0.27 Å of its measured place, and every H within 0.41 Å. A measured place of H is often rough, above all where it was found with X-rays, which hardly see H and put it too near the atom that it is bonded to.", "Measured: volume 10.40 Å³/atom (296 K, diffraction)."], "notes_on_the_results": {"notes": ["DFT reaches this structure both by itself and after a learned potential has taken the relaxation's first steps. No distortion of lower symmetry was looked for, except any that an order of spins or orbitals brings, so the crystal may be unstable against one.", "Its volume ends 8% smaller than in the measured structure from which it began. The calculation leaves out thermal and zero-point expansion.", "The strongest bonds, judged by their lengths, form separate C₁₈H₁₈O₄S₂ groups, and the shortest contact between those is H–H at 2.18 Å. Between atoms other than H it is C–O at 3.19 Å.", "No moments survive from a start with parallel spins.", "The band gap is indirect, from the zone-boundary point k = (0.5, 0.5, −0.5) to a point near k = (0.17, 0, −0.36). The least direct gap lies at a point near k = (0.55, 0, −0.52). Here k is in the reciprocal axes of the conventional cell."]}, "run_times": {"relaxation_and_ground_state": ["The learned potential PET-MAD, first guess at the structure, which DFT may not use (42 atoms): 18 s on 4 vCPUs (Intel Xeon).", "r²SCAN+rVV10 single point, 2 runs (42 atoms, 24 k-points, spin-polarised): 12 to 13 s each on 16 vCPUs (AMD EPYC).", "r²SCAN+rVV10 relaxation, 5 runs (42 atoms): from 7 s (30 k-points, 2 steps) to 38 s (24 k-points, 16 steps) on 16 vCPUs (AMD EPYC), summing to 95 s.", "r²SCAN+rVV10 single point with band energies, 3 runs (42 atoms, 30 k-points): from 10 s (bands at 24 k-points) to 20 s (bands at 65 k-points) on 16 vCPUs (AMD EPYC), summing to 42 s.", "Together these used 44 vCPU-minutes."]}}